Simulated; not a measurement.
{"formula": "Na3AlF6", "space_group": "P2_1/c", "property": "the electronic and static permittivities, Born charges and optical vibrations at Γ", "method": {"name": "the dielectric response, starting from the crystal as relaxed in HSE06", "program": "our DFT code", "run_in": "HSE06", "as_run": ["Our DFT code calculated the response to a field and the vibrations at Γ by perturbation theory in HSE06, for the relaxed crystal. The force constants come from a coarser k-mesh than usual, and are corrected by the change that r²SCAN shows between the two."], "by_quantity": ["birefringence: HSE06, of the electrons alone, at long wavelengths; in size", "refractive index: HSE06, of the electrons alone, at long wavelengths"], "in_general": "Perturbation theory gives the electronic permittivity and, except in most magnets, the Born charges. Where it can't take the ground state's functional, another stands in. Harmonic vibrations give the ions' part. Against measurements, r²SCAN's electronic permittivity was typically 5% off (HSE06's 2%), at worst 31% high or 66% low, and the top frequency 3%. Across 120 crystals, r²SCAN's static permittivity was typically 4% off below 20, and 21% above. Our DFT code gives the electrons' response and force constants. A repeat uses VASP. Our own scripts take slopes where runs give only forces or Berry phases, impose symmetry and sum rules, find the modes, and apply Gonze and Lee's formulas."}, "notes": ["Our DFT code calculated the response to a field and the vibrations at Γ by perturbation theory in HSE06, for the relaxed crystal. The force constants come from a coarser k-mesh than usual, and are corrected by the change that r²SCAN shows between the two."], "values": {"electronic_permittivity": 1.79, "static_permittivity": 6.8, "refractive_index": 1.34, "birefringence": 0.002, "lowest_optical_vibration_at_Γ_in_cm⁻¹": 79, "highest_vibration_at_Γ_without_the_longitudinal_shift_in_cm⁻¹": 619, "highest_vibration_at_Γ_with_the_longitudinal_shift_in_cm⁻¹": 677}, "structure": {"cell": {"a": 5.407, "b": 5.617, "c": 9.471, "beta": 124.65}, "sites": [["Na", "2a", 0, 0, 0], ["Na", "4e", 0.2299, 0.0547, 0.7462], ["Al", "2d", 0.5, 0, 0.5], ["F", "4e", 0.1804, 0.1748, 0.452], ["F", "4e", 0.269, 0.7331, 0.433], ["F", "4e", 0.3906, 0.0488, 0.2822]], "relaxed_in": "HSE06", "starting_structure": "a measured one from the Crystallography Open Database"}, "notes_on_the_results": {"notes": ["Electronic permittivity ε∞, with the ions held: 1.79 along b, and from 1.79 to 1.80 in the plane of a and c, with a mean of 1.79. Well below the gap and above the vibrations, the mean gives a refractive index of 1.340, and the birefringence is 0.002.", "Born charges in e, as means over directions: Na1 +1.06, Na2 +1.07, Al +2.71, F1 −0.99 (principal values −1.24, −0.87 and −0.85), F2 −0.99 (principal values −1.27, −0.87 and −0.84), F3 −0.98 (principal values −1.25, −0.88 and −0.82).", "Static permittivity, with the ions free and the cell held: 5.61 along b, and from 5.59 to 9.29 in the plane of a and c, with a mean of 6.83. Of the 5.04 that the ions add to the mean, 1.36 comes from the vibration at 87 cm⁻¹ (kinetic energy 64% F, 24% Na and 12% Al), 0.66 from that at 170 cm⁻¹ (52% Na and 46% F) and 0.47 from that at 152 cm⁻¹ (66% Na and 26% F). The polar vibrations' mean frequency, weighted by what each adds and taken over inverse squares, is 131 cm⁻¹.", "Optical vibrations at Γ, without the longitudinal shift, run from 79 to 619 cm⁻¹, and number 57. The lowest one's kinetic energy is 73% F and 27% Na, and the highest one's 65% Al and 34% F. With the field that a long polar wave brings, the highest frequency in any direction is 677 cm⁻¹, and that vibration's kinetic energy is 60% Al and 38% F."]}, "run_times": {"this_calculation": ["Our DFT code, HSE06 DFPT Γ-point phonons with their ground state (20 atoms, 18 k-points): 18 min on 16 vCPUs (AMD EPYC).", "Our DFT code, r²SCAN DFPT Γ-point phonons with their ground state, 2 runs (20 atoms): 76 s (18 k-points) and 2.6 min (36 k-points) on 16 vCPUs (AMD EPYC).", "Our DFT code, HSE06 single point (20 atoms, 12 k-points): 17 s on 16 vCPUs (AMD EPYC).", "Our DFT code, HSE06 DFPT permittivity and Born charges with their ground state (20 atoms, 12 k-points): 1.8 min on 16 vCPUs (AMD EPYC).", "Together these used 6.3 vCPU-hours."]}}